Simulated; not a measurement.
{"series": "Guests making the same hops into vacancies of amorphous WSi₂, in which only the guest changes", "guest": "W", "host": "amorphous WSi₂", "what": "One W atom on a site of W, hopping into a vacancy of that site's element beside it. A real glass needn't diffuse by vacancies, which can close up, above all when it's warm.", "method": "Plane-wave PAW DFT in our DFT code, in neutral cells at the host's own lattice, with a Gaussian smearing of 0.1 eV and no vibrational terms. r²SCAN relaxed the atoms to about 0.025 eV/Å, and ran climbing-image elastic bands to 0.06, at the one k-point (¼, ¼, ¼) and without the program's default test that a top has only one unstable direction. Its energies are single points with a search for lower electronic states, on a shifted 2×2×2 mesh, with a smooth cutoff centred on 510 eV, and are extrapolated to no smearing. PBEsol and RPBE have the same structures, scaled to the host's volume in that functional, with no relaxation or search of their own, so a very low barrier can come out negative. They start from r²SCAN's state, or for a foreign guest from V to Ni afresh, with a moment on it.", "search": "The learned potential PET-MAD-S 1.6 tried 24 random vacancies, each with up to three of its nearest like atoms. 23 stayed open at both ends of a hop with a barrier, and each took its easiest such hop. r²SCAN ran 12 of them for the host's own atom, and these are among those that it confirmed. So they aren't a fair sample of all its sites, and probably favour that atom over a guest. A guest starts from that atom's band. The potential also relaxed three bowed paths for it, and r²SCAN ran the lowest that went another way, if that was about as low. Other neighbours' hops, and the vacancy's way back round the guest, weren't tried.", "definitions": "The substitution energy is that of exchanging a host atom for the guest, with both elements as reservoirs. It and the binding count from any lower state to which the host relaxed once its atom was put back (host_settled_by_eV). A vacancy's formation energy is against its own element too. The binding is positive where the guest makes the vacancy cheaper to form. The barrier is the path's top over its start. The activation over the host's own atom is the guest's barrier, less that atom's on the same hop and less the binding. An element's reference is its crystal, relaxed in each functional: body-centred cubic W. A rate is (kT/h) exp(−barrier/kT), with that prefactor assumed, for a guest that is already at the start. It ignores the hop back, and so is no rate of diffusion. Neighbours lie within 0.45 Å of the sum of the two covalent radii. Charges and volumes are Bader's, and are null where the program warned of unstable basins at or beside the guest, and for Be, whose charges proved erratic. Moments are Hirshfeld's, and in a host that is otherwise no magnet a small one on the cell alone may be an artefact. atoms_near lists those within 3.6 Å of the guest, by their x, y and z from it in Å. band is at the one k-point, and gives each image's distance of the guest from its start in Å, and its energy in eV. Of the other bands, an unfinished one was usually stopped as too high, so its top is no saddle, and one to no well ends under 0.05 eV below its top. band's_warnings are the program's own codes. estimated_change_at_a_relaxed_volume_eV comes from the pressures and the bulk modulus, and isn't included in any value.", "lab_check": "This sort of host hasn't been checked. In metallic glasses, changes between guests in the main method's mean activation over the host's own atom missed those in measured activation energies of diffusion by 105% of their size.", "known_errors": "Sites differ, and one guest's barriers in one host scatter by a median 60% of their mean. A missed path leaves a barrier too high. Twice as many bowed paths from another seed moved 48 barriers by a mean of 0.000 eV (0.0% of their mean size). Going from the one k-point to the mesh moved 1309 barriers of voids and vacancies by a mean of 0.05 eV (5% of their mean size), and a 3×3×3 mesh then moved 16 voids' barriers by a mean of 0.02 eV (1% of their mean size). VASP's r²SCAN, on the same structures, differed from 23 barriers by a mean of 0.005 eV (0.5% of their mean size). The test of a top's order left 13 voids' barriers unchanged, 12 of them in metallic glasses. Three more, in trial cells of nitrides, gave no comparison, as the repeat found a lower start. No larger cell was tried.", "the_host": {"cells": "3 periodic cells with no surface, chosen from four or five for a low energy and no strong Bragg peak, though so small a cell can be partly ordered or demixed. Learned potentials quenched them from the melt (NEP89, under 1 GPa, at about 2 and 10 K/ps). The learned PET-MAD-S 1.6 annealed each briefly and kept whichever of 580 or more local disturbances, swaps of unlike atoms among them, lowered it, and r²SCAN relaxed it to about zero stress. Such a glass can still settle further, and a deposited film can be more porous, less pure or crystalline.", "atoms_in_a_cell": {"Si": 72, "W": 36}, "in_r²SCAN_without_spin": {"density_g_cm3": 9.02, "one_cell's_rough_bulk_modulus_GPa": 180, "states_at_the_Fermi_level_per_eV_and_atom": 0.32, "mean_Bader_charges_e": {"Si": -0.1, "W": 0.2}}}, "over_the_hops": {"on_W_sites": {"barrier_eV": {"count": 4, "mean": {"r²SCAN": 2.35, "PBEsol": 2.35, "RPBE": 2.24}, "r²SCAN's_range": [1.42, 3.1], "r²SCAN's_standard_error": 0.35, "methods'_agreement_beyond_0.05_eV": {"on_each_member's_sign": {"agree": 4, "disagree": 0}, "on_each_pair's_order": {"agree": 5, "disagree": 0, "too_close_to_tell": 1}}}}}, "hops": [{"hop": 1, "cell": 1, "between_sites_of": "W", "barrier_eV": {"r²SCAN": 3.1, "PBEsol": 2.87, "RPBE": 2.85}, "end_over_start_eV": {"r²SCAN": 1.38, "PBEsol": 1.26, "RPBE": 1.27}, "vacancy's_formation_energy_with_no_guest_eV": {"PBEsol": 0.67, "RPBE": 0.39}, "log10_of_the_hop's_rate_per_s": {"100 °C": {"r²SCAN": -29.0, "PBEsol": -25.9, "RPBE": -25.6, "spread": 3.4}, "400 °C": {"r²SCAN": -10.1, "PBEsol": -8.4, "RPBE": -8.2, "spread": 1.9}}, "in_r²SCAN": {"at_the_start": {"neighbours": {"Si": {"count": 9, "shortest_Å": 2.5, "mean_Å": 2.57}, "W": {"count": 1, "shortest_Å": 3.4, "mean_Å": 3.4}}, "charge_e": 0.16, "volume_Å³": 16.3, "moment_μB": 0.0, "atoms_near": "Si -0.50 -2.24 -0.98; Si -1.14 1.65 1.49; Si -0.46 0.43 -2.43; Si 0.71 2.17 -1.15; Si -2.34 0.64 -0.79; Si -1.24 -1.08 1.97; Si 2.06 0.67 1.43; Si 1.08 -2.00 1.28; Si 2.44 0.46 -1.18; W -2.95 -1.67 0.19"}, "at_the_top": {"neighbours": {"Si": {"count": 11, "shortest_Å": 2.45, "mean_Å": 2.78}, "W": {"count": 1, "shortest_Å": 3.48, "mean_Å": 3.48}}, "charge_e": 0.32, "volume_Å³": 17.2, "moment_μB": 0.0, "atoms_near": "Si -1.74 -1.68 -0.36; Si 1.20 1.50 1.60; Si 1.80 1.20 -1.39; Si -1.33 0.94 -2.10; Si -0.11 -0.42 2.66; Si -2.26 0.30 1.59; Si -0.11 2.66 -0.93; Si 0.15 -0.76 -2.75; Si 1.05 -2.87 0.24; Si 2.35 -1.24 1.55; Si -1.63 2.51 0.87; W 3.33 0.83 0.54"}, "moving_most_across_the_top": "the guest", "at_the_end": {"neighbours": {"Si": {"count": 9, "shortest_Å": 2.46, "mean_Å": 2.68}, "W": {"count": 2, "shortest_Å": 3.09, "mean_Å": 3.16}}, "charge_e": 0.21, "volume_Å³": 16.9, "moment_μB": 0.0}, "jump_Å": 2.57, "neighbours_left_behind": 6, "other_atoms_that_moved_over_1_Å": ["Si 1.1", "Si 1.1"], "band": [[0.0, 0.0], [0.0, 0.14], [0.0, 0.61], [0.0, 1.03], [0.3, 2.15], [1.0, 3.19], [1.6, 2.59], [2.1, 2.08], [2.3, 1.84], [2.6, 1.68], [2.6, 1.44]], "moved_with_spin": false, "rise_in_the_cell's_pressure_from_start_to_top_GPa": -0.28, "estimated_change_at_a_relaxed_volume_eV": {"barrier": 0.0}}}, {"hop": 2, "cell": 1, "between_sites_of": "W", "barrier_eV": {"r²SCAN": 2.32, "PBEsol": 2.43, "RPBE": 2.23}, "end_over_start_eV": {"r²SCAN": -1.62, "PBEsol": -1.41, "RPBE": -1.34}, "vacancy's_formation_energy_with_no_guest_eV": {"r²SCAN": 2.34, "PBEsol": 2.19, "RPBE": 1.98}, "log10_of_the_hop's_rate_per_s": {"100 °C": {"r²SCAN": -18.5, "PBEsol": -19.9, "RPBE": -17.3, "spread": 2.6}, "400 °C": {"r²SCAN": -4.3, "PBEsol": -5.1, "RPBE": -3.6, "spread": 1.5}}, "in_r²SCAN": {"at_the_start": {"neighbours": {"Si": {"count": 8, "shortest_Å": 2.46, "mean_Å": 2.63}, "W": {"count": 4, "shortest_Å": 2.71, "mean_Å": 2.9}}, "charge_e": 0.13, "volume_Å³": 15.7, "moment_μB": 0.0, "atoms_near": "Si -0.54 1.79 -1.60; Si -1.21 -0.87 -1.97; Si 1.46 -1.49 -1.45; Si -0.04 -1.86 1.76; Si -0.95 2.23 1.04; W 1.17 0.91 2.27; Si -2.32 -1.35 0.41; Si 1.86 0.95 -1.85; Si 1.59 2.40 0.06; W 2.38 -1.44 0.88; W -2.78 0.92 -0.51; W -1.80 0.16 2.39"}, "at_the_top": {"neighbours": {"Si": {"count": 6, "shortest_Å": 2.4, "mean_Å": 2.52}, "W": {"count": 4, "shortest_Å": 3.02, "mean_Å": 3.17}}, "charge_e": 0.11, "volume_Å³": 17.7, "moment_μB": 0.0, "atoms_near": "Si 0.76 -0.27 2.26; Si -2.35 0.09 0.51; Si -0.71 0.76 -2.22; Si 1.91 -0.09 -1.58; Si 0.27 -2.43 0.46; Si -2.10 -1.59 -1.16; W 2.93 -0.20 0.70; W -1.37 1.48 2.29; W -2.09 2.27 -0.66; W 1.63 2.17 2.11; Si 0.08 3.14 -1.61; Si -0.38 3.45 0.91"}, "moving_most_across_the_top": "Si, 2.5 Å from the guest", "at_the_end": {"neighbours": {"Si": {"count": 11, "shortest_Å": 2.54, "mean_Å": 2.68}, "W": {"count": 1, "shortest_Å": 3.42, "mean_Å": 3.42}}, "charge_e": 0.24, "volume_Å³": 16.0, "moment_μB": 0.0}, "jump_Å": 3.04, "neighbours_left_behind": 7, "other_atoms_that_moved_over_1_Å": [], "band": [[0.0, 0.0], [0.0, 0.12], [0.1, 1.11], [0.3, 1.03], [0.5, 1.13], [1.0, 1.84], [1.4, 2.37], [1.9, 2.15], [2.4, 1.05], [2.8, -0.81], [3.0, -1.45]], "moved_with_spin": false, "rise_in_the_cell's_pressure_from_start_to_top_GPa": 0.42, "estimated_change_at_a_relaxed_volume_eV": {"barrier": 0.01}}}, {"hop": 3, "cell": 2, "between_sites_of": "W", "barrier_eV": {"r²SCAN": 1.42, "PBEsol": 1.6, "RPBE": 1.46}, "end_over_start_eV": {"r²SCAN": -0.4, "PBEsol": -0.51, "RPBE": -0.51}, "vacancy's_formation_energy_with_no_guest_eV": {"PBEsol": 1.51, "RPBE": 1.26}, "log10_of_the_hop's_rate_per_s": {"100 °C": {"r²SCAN": -6.3, "PBEsol": -8.7, "RPBE": -6.9, "spread": 2.4}, "400 °C": {"r²SCAN": 2.5, "PBEsol": 1.2, "RPBE": 2.2, "spread": 1.3}}, "in_r²SCAN": {"at_the_start": {"neighbours": {"Si": {"count": 6, "shortest_Å": 2.4, "mean_Å": 2.53}, "W": {"count": 5, "shortest_Å": 2.98, "mean_Å": 3.15}}, "charge_e": 0.21, "volume_Å³": 16.8, "moment_μB": 0.0, "atoms_near": "Si 1.04 -0.49 -2.11; Si -0.03 -2.37 0.66; Si -2.46 0.12 -0.42; Si -0.58 2.33 0.80; Si 2.52 -0.20 0.66; Si 0.11 -0.30 2.68; W -2.12 -1.09 1.79; W 1.53 1.76 1.87; W -1.42 -0.58 -2.72; Si 0.61 2.85 -1.49; W -2.11 -2.38 -0.99; W -1.85 2.38 -1.43"}, "at_the_top": {"neighbours": {"Si": {"count": 9, "shortest_Å": 2.5, "mean_Å": 2.67}, "W": {"count": 3, "shortest_Å": 3.18, "mean_Å": 3.29}}, "charge_e": 0.2, "volume_Å³": 16.9, "moment_μB": 0.0, "atoms_near": "Si -1.22 -1.39 1.69; Si -0.84 -2.20 -0.94; Si 0.59 1.32 -2.11; Si -0.36 1.16 2.26; Si 2.00 1.37 0.85; Si 1.57 -2.19 0.19; Si 1.05 -1.17 2.36; Si 2.56 -0.49 -1.18; Si -2.35 1.74 -0.29; W -2.99 -0.75 -0.79; W -1.82 0.91 -2.62; W -2.78 0.56 1.83; Si -0.05 -0.69 -3.36"}, "moving_most_across_the_top": "the guest", "at_the_end": {"neighbours": {"Si": {"count": 8, "shortest_Å": 2.45, "mean_Å": 2.54}, "W": {"count": 3, "shortest_Å": 3.07, "mean_Å": 3.2}}, "charge_e": 0.06, "volume_Å³": 16.2, "moment_μB": 0.0}, "jump_Å": 2.73, "neighbours_left_behind": 6, "other_atoms_that_moved_over_1_Å": [], "band": [[0.0, 0.0], [0.5, 0.43], [1.1, 0.74], [1.4, 1.04], [1.8, 1.43], [2.0, 1.3], [2.2, 0.82], [2.4, 0.35], [2.6, 0.23], [2.7, -0.2], [2.7, -0.4]], "moved_with_spin": false, "rise_in_the_cell's_pressure_from_start_to_top_GPa": 0.26, "estimated_change_at_a_relaxed_volume_eV": {"barrier": 0.0}}}, {"hop": 4, "cell": 3, "between_sites_of": "W", "barrier_eV": {"r²SCAN": 2.56, "PBEsol": 2.48, "RPBE": 2.4}, "end_over_start_eV": {"r²SCAN": -0.07, "PBEsol": 0.06, "RPBE": 0.0}, "vacancy's_formation_energy_with_no_guest_eV": {"r²SCAN": 1.39, "PBEsol": 1.53, "RPBE": 1.28}, "log10_of_the_hop's_rate_per_s": {"100 °C": {"r²SCAN": -21.6, "PBEsol": -20.6, "RPBE": -19.5, "spread": 2.1}, "400 °C": {"r²SCAN": -6.0, "PBEsol": -5.4, "RPBE": -4.8, "spread": 1.2}}, "in_r²SCAN": {"at_the_start": {"neighbours": {"Si": {"count": 9, "shortest_Å": 2.44, "mean_Å": 2.58}, "W": {"count": 2, "shortest_Å": 3.11, "mean_Å": 3.19}}, "charge_e": 0.14, "volume_Å³": 16.0, "moment_μB": 0.0, "atoms_near": "Si 2.00 -1.06 0.91; Si 0.74 0.72 2.25; Si -2.26 0.36 -1.02; Si -0.12 -2.43 -0.66; Si 1.14 -0.64 -2.18; Si 1.35 1.70 -1.32; Si -2.23 0.11 1.38; Si -0.82 2.59 -0.67; Si -0.68 -2.15 1.68; W -1.30 -1.24 -2.54; W 2.95 1.27 0.59"}, "at_the_top": {"neighbours": {"Si": {"count": 7, "shortest_Å": 2.32, "mean_Å": 2.55}, "W": {"count": 3, "shortest_Å": 2.9, "mean_Å": 3.29}}, "charge_e": 0.11, "volume_Å³": 17.6, "moment_μB": 0.5, "cell's_moment_μB": 0.5, "moment's_size_in_each_method_μB": {"r²SCAN": 0.5, "PBEsol": 0.0, "RPBE": 0.0}, "atoms_near": "Si 1.59 -0.74 1.53; Si -0.71 1.48 -1.84; Si -1.34 -1.08 -1.80; Si -2.03 -1.43 0.47; Si 1.47 -0.04 -2.14; Si 1.62 1.56 1.44; Si -0.71 -0.69 2.56; W 1.54 2.27 -0.93; Si -2.80 0.75 1.73; W 3.37 -0.34 -0.36; Si 2.23 -2.61 -0.16; Si -0.71 3.44 -0.32; Si -0.86 1.68 3.00; W -3.45 0.25 -0.89"}, "moving_most_across_the_top": "the guest", "at_the_end": {"neighbours": {"Si": {"count": 10, "shortest_Å": 2.46, "mean_Å": 2.67}, "W": {"count": 3, "shortest_Å": 3.31, "mean_Å": 3.37}}, "charge_e": 0.25, "volume_Å³": 16.2, "moment_μB": 0.0}, "jump_Å": 3.04, "neighbours_left_behind": 7, "other_atoms_that_moved_over_1_Å": [], "band": [[0.0, 0.0], [0.1, 0.09], [0.2, 1.23], [0.9, 1.86], [1.4, 1.08], [1.3, 1.88], [1.4, 2.27], [1.8, 2.6], [2.6, 1.1], [3.0, 0.05], [3.0, -0.11]], "moved_with_spin": false, "rise_in_the_cell's_pressure_from_start_to_top_GPa": 0.5, "estimated_change_at_a_relaxed_volume_eV": {"barrier": 0.01}}}], "run_times": ["r²SCAN relaxations and elastic bands in our DFT code, for a hop into a vacancy, 4 runs (107 atoms): 31 to 55 s each on one H200.", "searches for lower electronic states, and single points in r²SCAN, PBEsol and RPBE, in our DFT code, 6 runs (107 to 108 atoms): 21 to 77 s each on one H200.", "r²SCAN relaxation of an element's crystal in our DFT code (1 atoms): 9 s on 8 vCPUs (AMD EPYC).", "PBEsol relaxation of an element's crystal in our DFT code (1 atoms): 7 s on 8 vCPUs (AMD EPYC).", "RPBE relaxation of an element's crystal in our DFT code (1 atoms): 8 s on 8 vCPUs (AMD EPYC).", "searches for lower electronic states, and single points in r²SCAN, PBEsol and RPBE, in our DFT code (108 atoms): 27 s on one H100."]}